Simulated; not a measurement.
{"formula": "CdTe", "space_group": "F-43m", "property": "core-level binding energy in X-ray photoemission", "of": {"line": "Te 3d5/2"}, "method": {"name": "HSE06 without the valence electrons' spin–orbit coupling, with a core electron taken out of one atom in a supercell of 32 atoms, and the valence electrons relaxed (ΔSCF)", "program": "dft", "known_error": "In our tests without moments, this calculation in HSE06 put 15 measured lines of elements past Ti too low by 0.4 to 2.8 eV, so only differences between one element's crystals should be set against measurements."}, "notes": ["The hole leaves the supercell charged. The DFT code adds 0.27 eV for its periodic images, with the electrons' permittivity of 7.5 that it gives in r²SCAN.", "Counted from the valence band's top, an energy tells as much of that top as of the atom's charge, and a spectrum that is counted from the Fermi level would lie higher.", "If the valence band's top is mainly of the p states of Te, spin–orbit coupling would raise it, and the energy with it, by tenths of an eV.", "The energies are the calculation's own, with no measured line to set their scale. In the supercell, the DFT code's search for a lower state of the electrons was off. Satellites, vibrations and surfaces are left out.", "The remaining notes are on the crystal's structure and ground state.", "Without spin–orbit coupling, a narrow gap in r²SCAN+rVV10 of a compound of Sb, Te, Hg or Tl can be too wide as well as too narrow.", "With spin–orbit coupling a gap in r²SCAN+rVV10 is usually too narrow, so it needn't be nearer the real one than the gap without."], "values": {"binding_energy_from_the_valence_band_top_eV": 568.84, "counted_from": "the valence band's top"}, "structure": {"cell": {"a": 6.52}, "sites": [["Cd", "4a", 0, 0, 0], ["Te", "4c", 0.25, 0.25, 0.25]], "relaxed_in": "r²SCAN+rVV10", "starting_structure": "a measured one from the Crystallography Open Database"}, "ground_state": {"method": "r²SCAN+rVV10", "program": "dft", "energy_above_hull_meV_per_atom": 0, "magnetic_order": "none"}, "notes_on_the_results": {"notes": ["The same calculation in plain r²SCAN gives 571.76 eV. Part of that difference is the core's own, and alike in all of the element's crystals."]}, "run_times": {"this_property": ["HSE06 single point (2 atoms, 128 k-points): 5 s on 16 vCPUs (AMD EPYC).", "r²SCAN DFPT permittivity and Born charges with their ground state (2 atoms, 8×8×8 k-mesh, 12×12×12 k-mesh for the density and further k-points of its own for the field's response): 24 s on 4 vCPUs (AMD EPYC).", "pydefect, image-charge correction: 1 s on 4 vCPUs (AMD EPYC).", "HSE06 ΔSCF core-level binding energy from a ground state and a spin-polarised core-hole run (32 atoms, 2×2×2 k-mesh): 9.5 min on 32 vCPUs (AMD EPYC).", "r²SCAN+rVV10 single point (2 atoms, 128 k-points): 5 s on 4 vCPUs (AMD EPYC).", "r²SCAN single point (2 atoms, 128 k-points): 4 s on 4 vCPUs (AMD EPYC).", "r²SCAN ΔSCF core-level binding energy from a ground state and a spin-polarised core-hole run (32 atoms, 2×2×2 k-mesh): 29 s on 16 vCPUs (AMD EPYC).", "Together these used 5.2 vCPU-hours."]}}